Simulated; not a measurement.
{"formula": "Hf3Pd4Al", "space_group": "P4/mmm", "property": "Bader charges", "method": {"name": "r²SCAN, with Bader's analysis of the density", "program": "our DFT code", "known_error": "In our tests on over 100 crystals, our DFT code's and VASP's mean charges of an element differed by 0.01 e in the median, and by about 0.3 e at most, in perchlorates, where our DFT code's match a calculation with all the electrons."}, "notes": ["Sites are numbered by element in the order of the structure's list, and are given only where an element's atoms differ by 0.05 e or more.", "A Bader charge is not an oxidation state: in a salt it's usually smaller, and in an alloy it also counts how the atoms share the space.", "Our own script averages the atoms' charges, and gives any maximum of the density on a bond between two like atoms of a non-metal or metalloid to those atoms.", "Electrons between the atoms, as in an electride, count as an atom's unless the density has a maximum there.", "The values leave out spin–orbit coupling."], "caution": "The crystal's structure or ground state is in some doubt; see the notes after the results.", "structure": {"cell": {"a": 4.37, "c": 7.163}, "sites": [["Hf", "1a", 0, 0, 0], ["Hf", "1b", 0, 0, 0.5], ["Hf", "1c", 0.5, 0.5, 0], ["Pd", "4i", 0, 0.5, 0.2718], ["Al", "1d", 0.5, 0.5, 0.5]], "relaxed_in": "r²SCAN", "starting_structure": "a calculated one from the Alexandria database"}, "values": {"mean_charges_e": {"Hf": 1.53, "Pd": -1.48, "Al": 1.33}, "charges_of_unlike_sites_e": {"Hf1": 1.43, "Hf2": 1.75, "Hf3": 1.41}, "mean_basin_volumes_Å3": {"Hf": 14.1, "Pd": 21.3, "Al": 9.1}}, "ground_state": {"method": "r²SCAN", "program": "our DFT code", "energy_above_hull_meV_per_atom": 86, "magnetic_order": "antiferromagnetic", "kind_of_order_is_decided_in_this_method": false}, "notes_on_the_results": {"notes": ["The remaining notes are on the crystal's structure and ground state.", "The magnetic order is undecided, since the lowest states are too close to rank with confidence. DFT often gives a metal weak moments that the real one lacks, so this one's may not be real."]}, "run_times": {"this_property": ["Our DFT code, r²SCAN single point with Bader charges (16 atoms, 324 k-points, spin-polarised): 48 s on 16 vCPUs (Intel Xeon)."]}}